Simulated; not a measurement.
{"formula": "TaMnCoIr", "space_group": "Pmmm", "property": "optical response and colour of a metal", "method": {"name": "r²SCAN", "program": "dft", "known_error": "In our tests on 21 metals, its reflectance near 633 nm missed the measured one by 4 percentage points in the median, but by 19 to 28 in copper, TiN and AuAl₂, and in an earlier test by 38 in VN."}, "notes": ["The spectrum is that of independent particles, without local fields or spin–orbit coupling. The free electrons' damping isn't calculated, but taken as 0.1 eV. The transitions between bands are smeared by 0.1 eV, and their lifetimes, which would smooth peaks and dips, are left out.", "A reflectance is a flat surface's at normal incidence, and the colour is that of its mirror reflection in daylight. They and ε are means over polarisations. The film is free-standing and has that mean ε, and the sunlight is AM1.5G. The sphere is far smaller than the wavelength, and a value for a range is a mean over photon energy. The dip is the lowest clear local minimum from 390 to 750 nm, and its place is only rough.", "These are the figures of the magnetic order that is given, and can change much with that order. The plasma energy and colour can be far off if the moments are false.", "The lowest plasmon is taken as the first energy at which ε₁ rises through zero with an ε₂ under 2, or under 5 if that zero is sharp. The strongest peak of energy loss can lie far higher. Over 8 eV ε₁ often grazes zero, so the plasmon can be many eV wide, and another zero could have counted. Its energy hasn't been tested against measurement.", "The remaining notes are on the crystal's structure and ground state.", "r²SCAN puts the magnetic metals Cr, Fe and Co too low in energy beside many of their compounds, so one that has been made can seem unstable, most of all where that element is among its competing phases.", "r²SCAN can give a metal moments that are too large, or that the real one lacks, and can choose the wrong order."], "caution": "The crystal's structure or ground state is in some doubt; see the notes after the results.", "structure": {"cell": {"a": 3.093, "b": 4.349, "c": 4.305}, "sites": [["Ta", "1a", 0, 0, 0], ["Mn", "1g", 0, 0.5, 0.5], ["Co", "1f", 0.5, 0.5, 0], ["Ir", "1d", 0.5, 0, 0.5]], "relaxed_in": "r²SCAN", "starting_structure": "a calculated one from the Alexandria database"}, "values": {"unscreened_plasma_energy_of_free_electrons_eV": 4.42, "least_unscreened_plasma_energy_over_polarisations_eV": 3.72, "polarisation_of_plasmon_and_onset": "along c", "lowest_plasmon_eV": 15.89, "interband_onset_eV": null, "reflectance_percent": {"450 nm": 53, "550 nm": 49, "633 nm": 49, "650 nm": 49}, "permittivity_at_633_nm": {"ε1": 11, "ε2": 21}, "dip_in_reflectance": {"wavelength_nm": 600, "reflectance_percent": 49}, "interband_ε2": {"0.5 eV": 18, "0.75 eV": 16, "1 eV": 20, "1.25 eV": 24, "1.5 eV": 21, "2 eV": 20, "3 eV": 25, "5 eV": 14}, "colour_CIELAB": {"L*": 76, "a*": 1, "b*": -4, "C*": 4}, "sunlight_absorbed_by_an_opaque_piece_percent": 47, "daylight_through_a_10_nm_film_percent": 21, "width_of_hyperbolic_range_eV": 0.0, "absorption_of_a_small_sphere_in_water_um2_per_um3": {"400 to 700 nm": 8.7, "700 to 1350 nm": 4.8}, "mean_interband_ε2_from_800_to_2500_nm": 20}, "ground_state": {"method": "r²SCAN", "program": "dft", "energy_above_hull_meV_per_atom": 63, "magnetic_order": "ferromagnetic"}, "notes_on_the_results": {"notes": ["The free electrons' plasma energy is 4.42 eV (4.3 along a, 3.7 along b and 5.1 along c). The plasmon is given for light polarised along c, where the crystal conducts best. That polarisation's ε₁ first rises through zero at 0.97 eV, but with an ε₂ of 19 that is too damped to count as a plasmon. The lowest zero that is sharp, or has little loss, is the plasmon at 15.89 eV.", "Up to 8 eV, the mean ε₂ of the transitions between bands has local peaks of 25 at 1.2 eV and 26 at 2.9 eV. For light polarised along c, the ε₂ of the transitions between bands is already over 1 at 0.3 eV, the lowest energy that is looked at, so no onset is given. A clear window, in which it stays under 1 just above the plasmon, is looked for only where the plasmon lies under 5 eV.", "At 633 nm, depending on the polarisation, it reflects 51% along a, 49% along b and 48% along c, a contrast of 3 points.", "The absorption of a small sphere of it in water has no strong, clear peak between 0.5 and 5 eV, but rises to 39 μm² per μm³ by 5 eV. The sphere's plasmon needs ε₁ near −3.5 and a small ε₂.", "From 3.30 eV to 4.04 eV, ε₁ is negative for one polarisation and positive for another, and that is the widest of several such stretches. But to count as hyperbolic it has to be larger in size than ε₂ in both, and no such range is 0.05 eV wide. Within that stretch it comes nearest at 3.72 eV, where ε is −2.2 + 19i along a, −0.24 + 17i along b and 0.82 + 17i along c.", "The remaining notes are on the crystal's structure and ground state.", "The crystal's relaxation moved far from the starting structure."]}, "run_times": {"this_property": ["r²SCAN single point with independent-particle optics (4 atoms, 3,630 k-points, 1,815-point k-mesh for the optics, 75 bands, k·p interpolation between the k-points, spin-polarised): 48 s on 16 vCPUs (AMD EPYC)."]}}